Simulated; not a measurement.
{"formula": "KCu3S2", "space_group": "C2/m", "property": "relaxed structure and ground state", "method": {"name": "RPBE", "program": "dft", "in_general": "The crystal is relaxed with density functional theory in a plane-wave PAW code, using RPBE, a GGA functional, with spin. DFT starts from a learned potential's guess (PET-MAD or PET-OMat) where that lies near the starting structure, and from the starting structure too where the guess goes far. A few collinear magnetic orders are tried wherever a moment survives, and the relaxation keeps the starting symmetry unless such an order lowers it. All this is at 0 K, for perfectly ordered crystals, without zero-point energy, spin–orbit coupling, a Hubbard U or long-range dispersion forces."}, "values": {"volume_Å3_per_atom": 19.42, "density_g_per_cm3": 4.19, "formation_energy_eV_per_atom": -0.425, "band_gap_eV": 0.45, "least_direct_gap_eV": 0.55, "magnetic_order": "none"}, "structure": {"cell": {"a": 14.878, "b": 3.981, "c": 8.603, "beta": 113.81}, "sites": [["K", "4i", 0.1337, 0, 0.0418], ["Cu", "4i", 0.0702, 0, 0.4137], ["Cu", "4i", 0.3086, 0, 0.5914], ["Cu", "4i", 0.4058, 0, 0.3619], ["S", "4i", 0.1911, 0, 0.6925], ["S", "4i", 0.4764, 0, 0.7516]], "relaxed_in": "RPBE", "starting_structure": "a measured one from the Crystallography Open Database", "before_relaxation": {"space_group": "C2/m", "cell": {"a": 14.773, "b": 3.946, "c": 8.182, "beta": 113.5}, "sites": [["K", "4i", 0.1346, 0, 0.0433], ["Cu", "4i", 0.0606, 0, 0.4021], ["Cu", "4i", 0.3116, 0, 0.5735], ["Cu", "4i", 0.4036, 0, 0.3564], ["S", "4i", 0.1953, 0, 0.6847], ["S", "4i", 0.4796, 0, 0.7605]]}}, "measured": ["Measured at an unlisted temperature: a = 14.773 Å, b = 3.946 Å, c = 8.182 Å and β = 113.50° (Zeitschrift für Naturforschung B 32, 11, 1977; COD 7221193). The relaxed volume is 6.6% larger. In the measured cell, the relaxed fractional coordinates put every atom within 0.17 Å of its measured place."], "notes_on_the_results": {"notes": ["Relaxed KCu₃S₂: space group C2/m, 12 atoms in the primitive cell, 19.42 Å³ per atom, 4.19 g/cm³", "Neighbours: K has 7 S at 3.31 to 3.49 Å. Cu1 has 3 S (1 at 2.35 and 2 at 2.38 Å) and 7 Cu at 2.69 to 3.04 Å. Cu2 has 2 S at 2.24 and 2.31 Å (126° apart) and 5 Cu (2 at 2.69, 2 at 2.70 and 1 at 2.88 Å). Cu3 has 3 S (1 at 2.32 and 2 at 2.39 Å) and 6 Cu at 2.69 to 3.04 Å [1 more S at 3.08 Å]. S1 has 4 Cu (1 at 2.24, 1 at 2.35 and 2 at 2.39 Å) and 3 K (2 at 3.34 and 1 at 3.44 Å). S2 has 4 Cu (1 at 2.31, 1 at 2.32 and 2 at 2.38 Å) and 4 K (2 at 3.31 and 2 at 3.49 Å) [SCu₄K₄ square antiprism]. The shortest K–Cu distance is 3.53 Å and K–K 3.75 Å.", "Formation energy: −0.425 eV per atom, from bcc K (space group Im-3m), fcc Cu (space group Fm-3m) and orthorhombic S₈ (space group Fddd).", "Magnetism: no moments survive from a start with parallel spins.", "Band gap (RPBE): 0.45 eV, indirect, from the zone-boundary point k = (1, 0, −0.5) to Γ. The least direct gap is 0.55 eV, at Γ. Here k is in the reciprocal axes of the conventional cell."]}, "run_times": {"this_calculation": ["RPBE single point, 3 runs (12 atoms): from 14 s (48 k-points, spin-polarised) to 19 s (200 k-points) on 4 vCPUs, summing to 48 s.", "RPBE relaxation (12 atoms, 96 k-points, 7 steps): 16 s on 16 vCPUs (Intel Xeon).", "RPBE single point with band energies (12 atoms, 108 k-points, bands at 179 k-points): 12 s on 16 vCPUs (Intel Xeon).", "RPBE single point with band energies (12 atoms, 108 k-points, bands at 21 k-points): 12 s on 4 vCPUs (AMD EPYC).", "Together these used 11 vCPU-minutes."]}}